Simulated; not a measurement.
{"formula": "Np2O4F", "space_group": "C2/m", "property": "relaxed structure and formation energy", "method": {"name": "r²SCAN+U (U = 1 eV on Np)", "program": "dft", "known_error": "On 18 oxides and halides of Np and Pu in our tests, each left out of the fit of its elements' energies, it missed measured formation enthalpies by 0.04 eV per atom on average, but, partly against estimated enthalpies, it put some halides 0.05 to 0.27 too low."}, "notes": ["A learned potential took the relaxation's first steps, and DFT finished it. No distortion of lower symmetry was looked for, except any that an order of spins or orbitals brings, so the crystal may be unstable against one.", "The values with spin–orbit coupling rest on a further run, with no atom moved and the spins started along c. All the others leave it out.", "The hull is built from a list of measured and predicted phases of these elements, in the same method. Most of those were relaxed by a learned potential and then loosely by DFT, which in a few left the potential's cell as it was.", "The energies of the metals with a U, and of O₂, F₂ and Cl₂, each have a shift that is fitted to measured formation enthalpies.", "In our tests on halides, partly against estimated enthalpies, the method favoured trivalent Np too much, by up to 0.25 eV per atom, which bears on the energy above the hull.", "The states at the Fermi level are averaged over about 0.1 eV.", "A label such as O1 counts that element's sites, in the structure's order.", "The formation energy is relative to Np's fitted energy, O₂'s fitted energy and F₂'s fitted energy.", "Our list of phases has no other structure of this formula, so none was compared.", "The moments on neptunium are the spins alone, without the orbital moment, which opposes the spin and is usually as large or larger. The real moments on neptunium, and their order, may be quite different, or they may vanish.", "Neptunium has no stable isotope, so this crystal is radioactive.", "The formation energy isn't corrected for spin–orbit coupling.", "r²SCAN+U can choose the wrong magnetic order, or give one to a crystal that really has none."], "caution": "Some of these results are doubtful; see the notes after them.", "structure": {"cell": {"a": 6.68, "b": 3.665, "c": 8.208, "beta": 108.66}, "sites": [["Np", "4i", 0.0951, 0, 0.292], ["O", "4i", 0.2021, 0, 0.5998], ["O", "4i", 0.4025, 0, 0.2188], ["F", "2a", 0, 0, 0]], "relaxed_in": "r²SCAN+U (U = 1 eV on Np)", "before_relaxation": {"source": "a calculated one from the Alexandria database", "space_group": "R-3m", "cell": {"a": 3.757, "c": 23.169}, "sites": [["Np", "6c", 0, 0, 0.0985], ["O", "6c", 0, 0, 0.1991], ["O", "6c", 0, 0, 0.408], ["F", "3a", 0, 0, 0]]}}, "values": {"formation_energy_eV_per_atom": -3.411, "energy_above_hull_meV_per_atom": 89, "band_gap_eV": 0.0, "states_at_fermi_level_per_eV_per_atom": 0.14, "unenhanced_sommerfeld_coefficient_mJ_per_K2_per_mol_of_atoms": 0.34, "density_g_per_cm3": 9.72, "volume_Å3_per_atom": 13.6, "magnetic_order": "antiferromagnetic", "kind_of_order_is_decided_in_this_method": false, "net_moment_μB_per_formula_unit": 0.0, "band_gap_with_spin_orbit_eV": 0.0, "states_at_fermi_level_with_spin_orbit_per_eV_per_atom": 0.16, "dimensions_of_bonding": 3, "is_polar": false, "nearest_neighbours_Å": {"Np–O": 2.21, "Np–F": 2.27}, "neighbours": {"Np": "7 O at 2.21 to 2.42 Å and 1 F at 2.27 Å [NpO₇F cube]", "O1": "4 Np (2 at 2.28, 1 at 2.40 and 1 at 2.42 Å)", "O2": "3 Np (2 at 2.21 and 1 at 2.32 Å)", "F": "2 Np at 2.27 Å (180° apart)"}, "shortest_distances_of_other_pairs_Å": {"Np–Np": 3.66}, "lowest_mixture_of_other_formulas": [{"formula": "Np2O5", "space_group": "C2/c", "share_of_atoms": 0.5, "formation_energy_eV_per_atom": -3.232, "structure_is_from": "the Materials Project"}, {"formula": "NpO2", "space_group": "Fm-3m", "share_of_atoms": 0.321, "formation_energy_eV_per_atom": -3.662, "structure_is_from": "the Materials Project"}, {"formula": "NpF4", "space_group": "C2/c", "share_of_atoms": 0.179, "formation_energy_eV_per_atom": -3.96, "structure_is_from": "OQMD"}], "energy_above_that_mixture_meV_per_atom": 89}, "notes_on_the_results": {"notes": ["The crystal's relaxation began in space group R-3m with 7 atoms in the primitive cell, and didn't keep that symmetry.", "Through its 7 O and 1 F, Np shares edges with 9 Np, and a corner with 1 Np.", "The magnetic order is undecided, since the lowest states are too close to rank with confidence.", "Occupations of the f shells' natural orbitals, out of 1 for each spin, with U = 1 eV on Np: Np, majority 0.99, 0.98, 0.69, 0.22, 0.09, 0.08 × 2 and minority 0.16, 0.07 × 2, 0.06, 0.05 × 2, 0.04. These 5f orbitals are found without spin–orbit coupling, which would mix them, so the real states are combinations of them.", "The electrons with a U may settle in several states, and this is the lowest that a search found in this cell. The orbitals with a U have less symmetry than the starting structure, and the atoms were free to follow. An order of f orbitals can distort a crystal far more here than it really does.", "Its electrons could fill whole bands, but these overlap the next by at least 1.04 eV.", "The crystal comes out as a metal with its U, which suits insulators: a U favours moments, and an order of charges or orbitals that would open a gap can be missed."]}, "run_times": {"relaxation_and_ground_state": ["The learned potential PET-OMat, first guess at the structure, which DFT may not use (7 atoms): 7 s on 4 vCPUs (AMD EPYC).", "r²SCAN+U single point, 13 runs: from 23 s to 7.3 min (both of those: 7 atoms, 100 k-points, spin-polarised) on 4 vCPUs (Intel Xeon), summing to 21 min.", "r²SCAN+U single point, 15 runs (spin-polarised): from 18 s (14 atoms, 150 k-points, light settings) to 3.0 min (14 atoms, 480 k-points) on 16 vCPUs, summing to 21 min.", "r²SCAN+U search for the lowest filling of the orbitals, 3 runs (spin-polarised, light settings): from 33 s (14 atoms, 16 k-points) to 4.5 min (7 atoms, 32 k-points) on 4 vCPUs (Intel Xeon), summing to 7.6 min.", "r²SCAN+U relaxation, 3 runs (7 atoms, 400 k-points, spin-polarised): from 1.8 min (8 steps) to 7.1 min (13 steps) on 16 vCPUs (Intel Xeon), summing to 12 min.", "r²SCAN+U single point with band energies (14 atoms, 480 k-points, bands at 327 k-points, spin-polarised): 90 s on 16 vCPUs (AMD EPYC).", "r²SCAN+U single point with density of states (14 atoms, 128 k-points, 1,024-point k-mesh for the density of states, spin-polarised): 61 s on 16 vCPUs (Intel Xeon).", "r²SCAN+U+SOC single point with density of states (14 atoms, 128 k-points, 1,024-point k-mesh for the density of states): 7.6 min on 16 vCPUs (AMD EPYC).", "Together these used 13 vCPU-hours."]}}